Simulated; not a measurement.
{"formula": "Sc3MgGa", "space_group": "Cmcm", "property": "a calculation that gave no result", "of": {"calculation": "magnetocrystalline anisotropy", "settings": {"functional": "r2SCAN", "self-consistent": false}}, "method": {"name": "magnetocrystalline anisotropy, for the crystal as relaxed in r²SCAN", "program": "dft"}, "notes": ["The remaining notes are on the crystal's structure and ground state.", "r²SCAN can give a metal moments that are too large, or that the real one lacks, and can choose the wrong order."], "structure": {"cell": {"a": 4.771, "b": 18.788, "c": 4.77}, "sites": [["Sc", "4c", 0, 0.0569, 0.25], ["Sc", "4c", 0, 0.2498, 0.25], ["Sc", "4c", 0, 0.4414, 0.25], ["Mg", "4c", 0, 0.8461, 0.25], ["Ga", "4c", 0, 0.6573, 0.25]], "relaxed_in": "r²SCAN", "starting_structure": "a calculated one from the Alexandria database"}, "ground_state": {"method": "r²SCAN", "program": "dft", "energy_above_hull_meV_per_atom": 48, "magnetic_order": "ferrimagnetic"}, "notes_on_the_results": {"notes": ["The anisotropy is not settled, since the spins' response to spin–orbit coupling could not be solved."]}, "run_times": {"this_calculation": ["r²SCAN single point with force-theorem magnetic anisotropy, stopped by an error (10 atoms, 196 k-points, spin-polarised): 37 s on 16 vCPUs (AMD EPYC)."]}}